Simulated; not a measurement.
{"formula": "Cu2C3S3", "space_group": "P-1", "property": "Bader charges", "method": {"name": "r²SCAN, with Bader's analysis of the density", "program": "our DFT code", "known_error": "In our tests on over 100 crystals, our DFT code's and VASP's mean charges of an element differed by 0.01 e in the median, and by about 0.3 e at most, in perchlorates, where our DFT code's match a calculation with all the electrons."}, "notes": ["Sites are numbered by element in the order of the structure's list, and are given only where an element's atoms differ by 0.05 e or more.", "A Bader charge is not an oxidation state: in a salt it's usually smaller, and in an alloy it also counts how the atoms share the space.", "Our own script averages the atoms' charges, and gives any maximum of the density on a bond between two like atoms of a non-metal or metalloid to those atoms.", "Electrons between the atoms, as in an electride, count as an atom's unless the density has a maximum there.", "The remaining notes are on the crystal's structure and ground state.", "r²SCAN puts Cu's and Ag's filled d levels too high, so such a compound's gap is typically 0.6 to 1.1 eV too narrow, and can close."], "values": {"mean_charges_e": {"Cu": 0.58, "C": -0.11, "S": -0.28}, "charges_of_unlike_sites_e": {"Cu1": 0.66, "Cu2": 0.64, "Cu3": 0.52, "S1": -0.26, "S2": -0.25, "S3": -0.32}, "mean_basin_volumes_Å3": {"Cu": 13.8, "C": 9.2, "S": 20.9}}, "structure": {"cell": {"a": 3.879, "b": 8.238, "c": 8.32, "alpha": 63.41, "beta": 83.71, "gamma": 83.51}, "sites": [["Cu", "1a", 0, 0, 0], ["Cu", "1f", 0.5, 0, 0.5], ["Cu", "2i", 0.2029, 0.6294, 0.476], ["C", "2i", 0.3063, 0.5927, 0.0901], ["C", "2i", 0.3807, 0.6832, 0.9039], ["C", "2i", 0.4291, 0.4109, 0.1848], ["S", "2i", 0.0438, 0.7063, 0.1982], ["S", "2i", 0.2357, 0.9118, 0.7845], ["S", "2i", 0.3566, 0.2993, 0.4208]], "relaxed_in": "r²SCAN", "starting_structure": "a calculated one from the Open Quantum Materials Database"}, "ground_state": {"method": "r²SCAN", "program": "our DFT code", "energy_above_hull_meV_per_atom": 176, "magnetic_order": "none"}, "run_times": {"this_property": ["Our DFT code, r²SCAN single point with Bader charges (16 atoms, 396 k-points): 24 s on 16 vCPUs (AMD EPYC)."]}}